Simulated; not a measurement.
{"formula": "Ba2LaSbO6", "space_group": "R-3", "property": "point defect", "of": {"defect": "Y on Ba's site"}, "method": {"name": "r²SCAN supercell at one k-point, searched from several starting structures in PBEsol, relaxed in VASP, given its energies by single points in our DFT code, corrected for its size, and set against HSE06's band edges", "program": "VASP 6.6.1 for the supercells' structures, with our DFT code for their energies, our DFT code for the band edges and the permittivity, and pydefect 0.10.1 for the correction", "known_error": "Twenty donors' levels were 0.15 eV from measured ones on average, but the seven deeper than 0.1 eV were 0.4 off and the worst 1.4; formation energies were 0.5 eV off for Schottky and Frenkel pairs, nearly all in halides, and a like calculation of neutral oxygen vacancies was 0.8 eV off. All those tests but the oxygen vacancies' had VASP's energies for the supercells, and not our DFT code's. The cells weren't relaxed again in our DFT code, which would usually change the energies only slightly."}, "notes": ["Charges from +1 to −1 were calculated, in a supercell of 60 atoms whose images lie 10.5 Å apart. There, at one mean-value k-point, away from Γ, VASP relaxed eleven defect structures with PBEsol, and then, with r²SCAN, the best at each charge that the defect held. A relaxation stops, often at its first step in the second functional, once it is predicted to gain under 4 meV more in the first or 8 meV in the second, and that gain is counted. One that runs out of steps may have up to 50 meV left. The size correction (after Kumagai and Oba) uses a static permittivity of 20 to 27 by axis.", "Only the nearest neighbours are listed, so longer bonds may be left out. Where Y has a partly filled d shell, its levels are less sure, since r²SCAN misplaces such a shell. HSE06 often makes so wide a gap too narrow, by a few tenths of an eV or, in the widest, by over 2 eV, so levels may lie further from one edge or both than is given, and one just inside the true gap may be missed. The edges' error also passes into the formation energies of charged states, and of those with a shallow or localised carrier.", "The remaining notes are on the crystal's structure and ground state.", "The gap in r²SCAN is typically 20 to 30% too narrow, by our tests."], "caution": "Some of these results are doubtful; see the notes after them.", "values": {"host_band_gap_eV": 5.85, "stable_charges": null, "transition_levels": [{"charges": "+1/0", "above_valence_band_eV": null, "below_conduction_band_eV": null}, {"charges": "0/-1", "above_valence_band_eV": null, "below_conduction_band_eV": null}], "formation_energy_with_fermi_level_at_valence_band_top_eV": {"+1": -0.84, "0": null, "-1": 7.7}, "formation_energy_with_fermi_level_in_mid_gap_eV": 2.09, "growth_for_these_energies": {"favours_the_defect": "most", "chemical_potentials_from_elements_at_0_K_eV": {"Y": -5.83, "Ba": -3.31}, "in_equilibrium_with": ["elemental Sb", "solid La₂O₃ from the Materials Project", "solid La₃SbO₇ from the Materials Project", "solid Ba₂YSbO₆ from the Materials Project"]}, "unpaired_electrons": {"+1": 0, "0": 1, "-1": 0}}, "structure": {"cell": {"a": 6.14, "c": 14.852}, "sites": [["Ba", "6c", 0, 0, 0.2517], ["La", "3a", 0, 0, 0], ["Sb", "3b", 0, 0, 0.5], ["O", "18f", 0.031, 0.4669, 0.2441]], "relaxed_in": "r²SCAN", "starting_structure": "a calculated one from the Materials Project"}, "ground_state": {"method": "r²SCAN", "program": "our DFT code", "energy_above_hull_meV_per_atom": 0, "magnetic_order": "none"}, "notes_on_the_results": {"notes": ["Aligned by the mean electrostatic potential, HSE06's valence-band top lies 0.77 eV below r²SCAN's, and its conduction-band bottom 0.24 eV above r²SCAN's, whose gap is 4.85 eV with the supercell's settings. These values leave out spin–orbit coupling, which hardly changes the ground state's gap. Unless it is said below, a deep level stays put while those edges move, so its depth changes by that edge's shift.", "The formation energies and levels are from single points in our DFT code with r²SCAN, at the same k-point, on the structures that VASP relaxed: the perfect cell's and the defect's at charges of +1, 0 and −1, and also as the trapped electron distorts it. The elements' energies are our DFT code's too, as the chemical potentials are. The structures, the spins, the orbitals that decide which states count and the relaxation that follows a capture are VASP's. So are r²SCAN's own gap and band edges above.", "At a charge of +1, it has 9 O at 2.38 to 3.51 Å, where Ba had 12 O at 2.78 to 3.37 Å (of which 3 O are now 3.70 to 3.72 Å away), and lies 0.5 Å off the site. At a charge of −1, it has 7 O at 2.07 to 3.31 Å, where Ba had 12 O at 2.78 to 3.37 Å (of which 5 O are now 3.66 to 3.88 Å away), and lies 0.6 Å off the site, and one O atom has moved 1.1 Å towards the defect's site. At a charge of 0 the defect has the localised electron. 30% of its orbital is on one Sb, with 54% in all on six O nearby. The Sb's 6 bonds to O, of 1.97 to 2.03 Å, lengthen by between 0.08 and 0.17 Å.", "The following capture's numbers are only for information, and aren't settled, since the energy of one of its two charges isn't. At a charge of 0 the defect can capture a hole from the valence-band top, which frees 4.25 eV. The atoms then move, by 2.0 amu^½ Å in mass-weighted distance, and give 1.47 eV to phonons, so the emission peaks at 2.78 eV. Of that relaxation, 0.34 eV is the correction for the cell's size, mostly for the ions' polarisation beyond it. The motion and its forces are only those within the cell. By the forces that set off that motion, the phonons' mean energy is 68 meV, and so the Huang–Rhys factor is 22. That makes the band 0.75 eV wide at half its height in the cold, and 0.80 eV at 300 K. The two states' parabolas cross 1.3 eV up, which is the classical barrier to capture without light. Any error in HSE06's gap passes into these energies.", "Much of the conduction-band bottom lies on La, whose 4f levels r²SCAN misplaces, so the defect's levels are less sure than usual.", "At a charge of 0 the electron is loosely trapped. In our tests such ones came out up to 1.1 eV deeper than in HSE06, so that charge's energy and levels aren't settled.", "These numbers aren't settled, and are only for information. The charges that came out stable are +1, 0 and −1. With the Fermi level at the valence-band top, the formation energy came out at 3.41 eV at a charge of 0. A localised carrier's energy is from an orbital of the distorted cell without it, and moves with its band edge from r²SCAN to HSE06. Counted from the valence-band top, the runs put the level (+1/0) at 4.25 eV and the level (0/−1) at 4.29 eV.", "O₂ is taken as no richer than at 1000 K and 1 bar, and all else is at 0 K. With the Fermi level less than 0.84 eV above the valence-band top its energy is below zero, so it would form until it had pushed the Fermi level back."]}, "run_times": {"this_property": ["Our DFT code, r²SCAN single point, 6 runs: from 7 s (10 atoms, 4×4×4 k-mesh) to 47 s (60 atoms, 1 k-point, charged cell) on 4 vCPUs, summing to 2.9 min.", "Our DFT code, HSE06 single point with band energies (10 atoms, 3×3×3 k-mesh, bands at 1 k-point): 16 s on 16 vCPUs (AMD EPYC).", "Our DFT code, r²SCAN single point with band energies, 2 runs (10 atoms, 5×5×5 k-mesh): 8 s (bands at 16 k-points) and 10 s (bands at 4 k-points) on 4 vCPUs.", "Our DFT code, r²SCAN DFPT Γ-point phonons, permittivity and Born charges with their ground state (10 atoms, 4×4×4 k-mesh, further k-points of its own for the field's response): 22 s on 16 vCPUs (AMD EPYC).", "pydefect, finite-size charge corrections, 16 runs: 2 to 4 s each on 4 vCPUs, summing to 40 s.", "Its runs, timed or not, include those on the perfect crystal, and any on an element, but not those behind its hull of competing phases."]}}